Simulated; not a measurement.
{"formula": "Nb", "space_group": "Im-3m", "property": "the elastic constants, and the bulk, shear and Young's moduli", "method": {"name": "small strains, starting from the crystal as relaxed in LAK", "program": "VASP 6.6.1", "run_in": "LAK", "as_run": ["VASP strained the relaxed crystal, in LAK."], "in_general": "The cell is strained slightly along each independent direction, its atoms are relaxed, and the elastic constants are read from the stresses, in the ground state's own method and magnetic order. The moduli are Hill's means for a dense polycrystal at 0 K. They say how a perfect crystal gives at first, and nothing of when it yields or breaks. Our DFT code, VASP or ABINIT gives the forces and stresses, and our own scripts fit the constants to them. Outside our DFT code they also relax the atoms, and they correct VASP's stress for its cutoff."}, "notes": ["VASP strained the relaxed crystal, in LAK."], "caution": "Some of these results are doubtful; see the notes after them.", "values": {"bulk_modulus_in_GPa": 160, "shear_modulus_in_GPa": 24, "Young's_modulus_in_GPa": 68}, "structure": {"cell": {"a": 3.36}, "sites": [["Nb", "2a", 0, 0, 0]], "relaxed_in": "LAK", "starting_structure": "a measured one from the Crystallography Open Database"}, "notes_on_the_results": {"notes": ["Elastic constants in GPa (atoms relaxed under strains of about 2%): C₁₁ = 226, C₁₂ = 128, C₄₄ = 14.2.", "A polycrystal, by Hill's mean: bulk modulus 160 GPa, shear modulus 23.9 GPa, Young's modulus 68.4 GPa, Poisson's ratio 0.43. The crystal is so anisotropic that the mean is only a rough guide, since Reuss's and Voigt's bounds put the shear modulus between 19.8 and 28.0 GPa."]}, "run_times": {"this_calculation": ["The learned potential PET-OMat, finite-difference Hessian to precondition DFT's relaxation, 2 runs (1 atom): 1 to 2 s each on 4 vCPUs (AMD EPYC).", "VASP, LAK relaxation in a fixed cell for the elastic constants, 2 runs (1 atom, 28×28×28 k-mesh, 1 step): 2.8 to 3.0 min each on 16 vCPUs.", "Together these used 93 vCPU-minutes."]}}